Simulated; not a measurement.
{"formula": "Y2Rh3CuGe4", "space_group": "P-4m2", "property": "orbital make-up of the electronic states", "method": {"name": "r²SCAN, with Löwdin's projections of the states", "program": "our DFT code", "known_error": "In our tests on 61 crystals, our DFT code and VASP agreed within 0.05 eV on a centre and 1 point on a share nine times in ten, but another choice of orbitals often changes a share by 10 to 60% of itself, and typically moves a centre by 0.1 eV, or by 0.3 for an early metal's d and 0.7 for a metal's p."}, "notes": ["Our DFT code projects the states on free atoms' orbitals, made orthogonal by Löwdin's method, and our own script averages over energy, so counts and shares are approximate.", "A shell's centre is the mean energy of the middle 80% of its filled states, over all its element's atoms, and its marks are the means around their 10% and 90% points. Its count includes its share of the bonds, so a formally empty shell has one too.", "Energies are from the Fermi level, and states are counted down to −12 eV, or −17 for Y 4d, Ge 4s and Ge 4p. A shell may have gaps between its marks, so its centre is a mean and needn't be a level. Weight in a distant band can pull a mark far out, and the centre too.", "Densities of states are of both spins, and are converged to about 5%, except beside narrow peaks and in dips. Those at the Fermi level are averaged over about 0.1 eV, so beside a steep edge they take in its tail.", "The rest of the states lies in shells that aren't named, such as most elements' outer s, or in no orbital, as between the atoms. Most metals' empty p shells aren't projected on, so their neighbours' counts and shares take in part of that weight.", "The d shell of Y is wide enough to take in part of the neighbours' states, so its weight in the filled states and at the Fermi level can be too high."], "structure": {"cell": {"a": 4.179, "c": 10.013}, "sites": [["Y", "2g", 0, 0.5, 0.2531], ["Rh", "1a", 0, 0, 0], ["Rh", "2g", 0, 0.5, 0.6278], ["Cu", "1b", 0.5, 0.5, 0], ["Ge", "1c", 0.5, 0.5, 0.5], ["Ge", "1d", 0, 0, 0.5], ["Ge", "2g", 0, 0.5, 0.8681]], "relaxed_in": "r²SCAN", "starting_structure": "a calculated one from the Alexandria database"}, "values": {"filled_shells": {"Y 4d": {"electrons_per_atom": 2.0, "centre_eV": -2.51, "lower_mark_eV": -7.8, "upper_mark_eV": -0.2}, "Rh 4d": {"electrons_per_atom": 8.4, "centre_eV": -2.87, "lower_mark_eV": -5.0, "upper_mark_eV": -1.1}, "Cu 3d": {"electrons_per_atom": 9.7, "centre_eV": -3.39, "lower_mark_eV": -4.4, "upper_mark_eV": -2.4}, "Ge 4s": {"electrons_per_atom": 1.4, "centre_eV": -9.31, "lower_mark_eV": -10.9, "upper_mark_eV": -4.7}, "Ge 4p": {"electrons_per_atom": 2.9, "centre_eV": -3.56, "lower_mark_eV": -6.1, "upper_mark_eV": -0.6}}, "states_at_the_fermi_level_per_eV_per_atom": 0.55, "mean_states_per_eV_per_atom_in_ranges_from_the_fermi_level": {"−1.5 to 0 eV": 0.59, "−0.3 to 0 eV": 0.63, "0 to 0.3 eV": 0.47, "0 to 1.5 eV": 0.38}, "shares_at_the_fermi_level_percent": {"Rh 4d": 33, "Ge 4p": 29, "Y 4d": 26, "Cu 3d": 3, "Ge 4s": 3, "the rest": 7}, "states_at_the_fermi_level_per_eV_per_atom_of_its_element": {"Y 4d": 0.72, "Rh 4d": 0.6, "Cu 3d": 0.17, "Ge 4s": 0.035, "Ge 4p": 0.39}}, "ground_state": {"method": "r²SCAN", "program": "our DFT code", "energy_above_hull_meV_per_atom": 82, "magnetic_order": "none"}, "notes_on_the_results": {"notes": ["Within 1.5 eV of the Fermi level the density of states, per eV and atom and averaged over about 0.1 eV, is highest (0.74) at −0.40 eV. Within 1.5 eV of the Fermi level it is lowest (0.27) at +0.95 eV."]}, "run_times": {"this_property": ["Our DFT code, r²SCAN single point with density of states (10 atoms, 324 k-points, 1,792-point k-mesh for the density of states): 46 s on 16 vCPUs (Intel Xeon)."]}}